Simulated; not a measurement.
{"formula": "Ca3Au4Sn2", "space_group": "C2/m", "property": "Mössbauer parameters", "of": {"nucleus": "197Au"}, "method": {"name": "r²SCAN", "program": "dft", "known_error": "Those of linear gold(I) were 11 to 38% too small, and those of square-planar gold(III) up to 1.9 mm/s off, most of all where the measured one is near zero."}, "notes": ["Spin–orbit coupling is left out, which can move the gradients at and beside Au and Sn. In our tests it moved some heavy elements' by next to nothing, and Bi's in Bi₂Se₃ by over half.", "The line was fitted to shifts from −1.47 to +2.45 mm/s, so one outside that range may be further off."], "values": {"sites": {"Au1": {"isomer_shift_mm_per_s": null, "quadrupole_splitting_mm_per_s": 2.28, "Vzz_1e21_V_per_m2": 21.5, "asymmetry": 0.13, "Vzz_axis": "towards a neighbouring Sn"}, "Au2": {"isomer_shift_mm_per_s": null, "quadrupole_splitting_mm_per_s": 4.11, "Vzz_1e21_V_per_m2": 38.5, "asymmetry": 0.21, "Vzz_axis": "at 85° to its shortest bond (to Sn)"}}}, "structure": {"cell": {"a": 11.163, "b": 4.666, "c": 9.048, "beta": 115.48}, "sites": [["Ca", "2a", 0, 0, 0], ["Ca", "4i", 0.3567, 0, 0.3091], ["Au", "4i", 0.0824, 0, 0.4165], ["Au", "4i", 0.2792, 0, 0.9382], ["Sn", "4i", 0.3497, 0, 0.6829]], "relaxed_in": "r²SCAN", "starting_structure": "a calculated one from the Alexandria database"}, "ground_state": {"method": "r²SCAN", "program": "dft", "energy_above_hull_meV_per_atom": 32, "magnetic_order": "none"}, "notes_on_the_results": {"notes": ["The parameters are for atoms at rest. Velocities are for the γ ray of 77.3 keV. The splitting has the sign of eQVzz, for the ground level's tabulated quadrupole moment Q of +547 mb (Stone, IAEA, INDC(NDS)-0833, 2021). A site's number counts its element's sites in the structure's order.", "At Au1 the isomer shift comes out as +3.67 mm/s.", "At Au2 the isomer shift comes out as +4.77 mm/s.", "By Löwdin's projections in the DFT code, Au1's d orbitals hold 9.65 electrons, and dxy + dx²−y² − (dxz + dyz)/2 − dz² is −0.01, with z along the axis of Vzz; Au2's d orbitals hold 9.70 electrons, and dxy + dx²−y² − (dxz + dyz)/2 − dz² is −0.04, with z along the axis of Vzz. These counts move charge from anions to cations, so they compare only between sites with like neighbours, and to about 0.03 electron. A positive imbalance makes Vzz more positive, but uneven p orbitals, which aren't counted, often outweigh it.", "The isomer shift is against a source in Pt, from the density at the nucleus by a straight line that is fitted to the measured shifts of 12 sites. It misses those by nearly a fifth of their range, so the shift isn't given as a value."]}, "run_times": {"this_property": ["r²SCAN single point with electric field gradients (9 atoms, 1,920 k-points): 52 s on 16 vCPUs (Intel Xeon).", "r²SCAN single point with electric field gradients on a coarser k-mesh as a check (9 atoms, 980 k-points): 3.5 min on 4 vCPUs (Intel Xeon).", "r²SCAN single point (9 atoms, 432 k-points): 14 s on 16 vCPUs (AMD EPYC).", "Together these used 32 vCPU-minutes."]}}